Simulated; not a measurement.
{"formula": "Fe6Zn2Ga", "space_group": "C2/m", "property": "plasma frequency and Fermi velocity", "method": {"name": "r²SCAN", "program": "The DFT code and BoltzTraP2 26.3.1", "known_error": "In our tests on 28 metals, its plasma frequencies missed the measured ones by 13% in the median and were mostly too high, most of all in the magnets Fe and FeSn, at 1.7 and 2.6 times the measured."}, "notes": ["BoltzTraP2 interpolated the bands from 1412 irreducible k-points. The sums over the Fermi surface are at 300 K, without spin–orbit coupling. The plasma frequency is Drude's, unscreened. All electrons are taken to have one mean free path λ, which isn't calculated. Correlations that make electrons heavier are left out.", "These are the figures of the magnetic order that is given, and can change much with that order.", "The remaining notes are on the crystal's structure and ground state.", "r²SCAN puts the magnetic metals Cr, Fe and Co too low in energy beside many of their compounds, so one that has been made can seem unstable, most of all where that element is among its competing phases.", "r²SCAN can give a metal moments that are too large, or that the real one lacks, and can choose the wrong order."], "structure": {"cell": {"a": 4.46, "b": 13.061, "c": 4.315, "beta": 117.57}, "sites": [["Fe", "4i", 0.3483, 0, 0.1732], ["Fe", "8j", 0.1592, 0.3328, 0.3348], ["Zn", "4g", 0, 0.1651, 0], ["Ga", "2c", 0, 0, 0.5]], "relaxed_in": "r²SCAN", "starting_structure": "a calculated one from the Alexandria database"}, "values": {"plasma_frequency_eV": 5.29, "rms_fermi_velocity_1e5_m_per_s": 5.14, "resistivity_times_mean_free_path_1e-16_ohm_m2": 11.7, "lowest_plasma_frequency_eV": 4.72, "highest_plasma_frequency_eV": 5.78, "resistivity_times_mean_free_path_along_best_axis_1e-16_ohm_m2": 10.5, "resistivity_times_mean_free_path_along_worst_axis_1e-16_ohm_m2": 13.5, "spin_polarisation_of_current_percent": 73}, "ground_state": {"method": "r²SCAN", "program": "dft", "energy_above_hull_meV_per_atom": 88, "magnetic_order": "ferromagnetic"}, "notes_on_the_results": {"notes": ["The plasma frequency is 5.78 eV at 4° from a, 5.31 at 4° from the normal to the ab plane and 4.72 along b, with a root mean square of 5.29.", "The resistivity times λ is 10.5 × 10⁻¹⁶ Ω m² at 7° from [10−1], 11.4 at 9° from [101] and 13.5 along b, with a harmonic mean of 11.7.", "The mean plasma frequency is 4.92 eV for the majority spin and 1.94 eV for the minority spin, which add in squares. In these sums the two spins have 0.16 and 0.34 states per eV and atom, with root-mean-square velocities of 8.38 and 2.30 × 10⁵ m/s. With one relaxation time, the current's spin polarisation is 73%, in favour of the majority spin."]}, "run_times": {"this_property": ["r²SCAN single point with band energies, 8 runs (9 atoms, 864 k-points, spin-polarised): from 39 s (bands at 194 k-points) to 82 s (bands at 282 k-points) on 16 vCPUs (Intel Xeon), summing to 7.7 min.", "BoltzTraP2, band interpolation and Boltzmann transport, 3 runs (9 atoms): from 20 s (12 bands, 194 irreducible k-points) to 28 s (13 bands, 1,412 irreducible k-points) on 4 vCPUs (AMD EPYC), summing to 68 s.", "Together these used 2.1 vCPU-hours."]}}